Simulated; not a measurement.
{"formula": "KNbF6", "space_group": "P4_2/mcm", "property": "infrared spectrum", "method": {"name": "r²SCAN, from the harmonic vibrations at Γ and the Born charges", "program": "dft", "known_error": "In our tests of r²SCAN on 200 measured infrared and Raman lines of 41 crystals, half of the frequencies were within 1.6% and nine in ten within 7%, soft ones worst, but no intensity was compared with a measurement."}, "notes": ["By symmetry, the optical modes are 3A1g + 2B1g + 4B2g + 5Eg, seen in Raman spectra alone; 4A2u + 7Eu, seen in infrared spectra alone; and A1u + 2A2g + 4B1u + B2u, seen in neither.", "Only a few kinds of bond are examined in naming a mode's motion, so it may also stretch others.", "The lines are at their harmonic, transverse frequencies, and a negative one is imaginary. Stability away from Γ wasn't calculated. Intensities are areas, averaged over directions and for a mole of the formula as it's written. A relative one has the largest as 100, and is null where symmetry forbids the line. Brackets give the direction of the field that is absorbed. Only the main shares of the kinetic energy are given.", "The remaining notes are on the crystal's structure and ground state.", "The gap of a halide in r²SCAN is typically 25 to 35% too narrow, by our tests."], "caution": "Some of these results are doubtful; see the notes after them.", "values": {"infrared_active_lines": 11, "strongest_line_cm-1": 611, "its_intensity_km_per_mol": 864, "total_intensity_km_per_mol": 2306, "highest_polar_longitudinal_frequency_cm-1": 696, "lines": [{"frequency_cm-1": -22, "symmetry": "A2g", "relative_intensity": null, "raman_active": false, "kinetic_energy": "F 100%", "motion": "turns NbF₆ groups"}, {"frequency_cm-1": 34, "symmetry": "Eu (⊥ c)", "relative_intensity": 2, "raman_active": false, "kinetic_energy": "F 52%, Nb 36%", "motion": "shifts NbF₆ groups"}, {"frequency_cm-1": 36, "symmetry": "Eg", "relative_intensity": null, "raman_active": true, "kinetic_energy": "F 98%", "motion": "turns NbF₆ groups"}, {"frequency_cm-1": 54, "symmetry": "B1g", "relative_intensity": null, "raman_active": true, "kinetic_energy": "F 100%", "motion": "turns NbF₆ groups"}, {"frequency_cm-1": 72, "symmetry": "B1u", "relative_intensity": null, "raman_active": false, "kinetic_energy": "F 52%, Nb 48%", "motion": "shifts NbF₆ groups"}, {"frequency_cm-1": 76, "symmetry": "A2u (∥ c)", "relative_intensity": 9, "raman_active": false, "kinetic_energy": "K 72%, F 27%"}, {"frequency_cm-1": 91, "symmetry": "Eg", "relative_intensity": null, "raman_active": true, "kinetic_energy": "F 75%, K 25%", "motion": "turns NbF₆ groups"}, {"frequency_cm-1": 102, "symmetry": "B2u", "relative_intensity": null, "raman_active": false, "kinetic_energy": "F 100%", "motion": "bends NbF₆ groups"}, {"frequency_cm-1": 122, "symmetry": "B2g", "relative_intensity": null, "raman_active": true, "kinetic_energy": "K 100%"}, {"frequency_cm-1": 126, "symmetry": "A2u (∥ c)", "relative_intensity": 0, "raman_active": false, "kinetic_energy": "F 91%", "motion": "bends NbF₆ groups"}, {"frequency_cm-1": 136, "symmetry": "A1u", "relative_intensity": null, "raman_active": false, "kinetic_energy": "F 100%", "motion": "bends NbF₆ groups"}, {"frequency_cm-1": 137, "symmetry": "Eu (⊥ c)", "relative_intensity": 12, "raman_active": false, "kinetic_energy": "F 53%, K 44%"}, {"frequency_cm-1": 140, "symmetry": "Eg", "relative_intensity": null, "raman_active": true, "kinetic_energy": "K 73%, F 27%"}, {"frequency_cm-1": 155, "symmetry": "B1u", "relative_intensity": null, "raman_active": false, "kinetic_energy": "F 98%", "motion": "bends NbF₆ groups"}, {"frequency_cm-1": 165, "symmetry": "Eu (⊥ c)", "relative_intensity": 8, "raman_active": false, "kinetic_energy": "F 69%, K 21%", "motion": "bends NbF₆ groups"}, {"frequency_cm-1": 214, "symmetry": "Eu (⊥ c)", "relative_intensity": 5, "raman_active": false, "kinetic_energy": "F 66%, Nb 29%", "motion": "bends NbF₆ groups"}, {"frequency_cm-1": 222, "symmetry": "A2u (∥ c)", "relative_intensity": 7, "raman_active": false, "kinetic_energy": "F 62%, Nb 34%", "motion": "bends NbF₆ groups"}, {"frequency_cm-1": 224, "symmetry": "Eu (⊥ c)", "relative_intensity": 3, "raman_active": false, "kinetic_energy": "F 69%, Nb 30%", "motion": "bends NbF₆ groups"}, {"frequency_cm-1": 253, "symmetry": "B1u", "relative_intensity": null, "raman_active": false, "kinetic_energy": "F 80%, Nb 20%", "motion": "bends NbF₆ groups"}, {"frequency_cm-1": 254, "symmetry": "Eg", "relative_intensity": null, "raman_active": true, "kinetic_energy": "F 100%", "motion": "bends NbF₆ groups"}, {"frequency_cm-1": 259, "symmetry": "B2g", "relative_intensity": null, "raman_active": true, "kinetic_energy": "F 100%", "motion": "bends NbF₆ groups"}, {"frequency_cm-1": 264, "symmetry": "A2g", "relative_intensity": null, "raman_active": false, "kinetic_energy": "F 100%", "motion": "bends NbF₆ groups"}, {"frequency_cm-1": 272, "symmetry": "B1g", "relative_intensity": null, "raman_active": true, "kinetic_energy": "F 100%", "motion": "bends NbF₆ groups"}, {"frequency_cm-1": 285, "symmetry": "A1g", "relative_intensity": null, "raman_active": true, "kinetic_energy": "F 100%", "motion": "bends NbF₆ groups"}, {"frequency_cm-1": 549, "symmetry": "A1g", "relative_intensity": null, "raman_active": true, "kinetic_energy": "F 100%", "motion": "stretches Nb–F antisymmetrically"}, {"frequency_cm-1": 550, "symmetry": "B2g", "relative_intensity": null, "raman_active": true, "kinetic_energy": "F 100%", "motion": "stretches Nb–F antisymmetrically"}, {"frequency_cm-1": 569, "symmetry": "Eg", "relative_intensity": null, "raman_active": true, "kinetic_energy": "F 100%", "motion": "stretches Nb–F antisymmetrically"}, {"frequency_cm-1": 580, "symmetry": "Eu (⊥ c)", "relative_intensity": 43, "raman_active": false, "kinetic_energy": "F 72%, Nb 28%", "motion": "stretches Nb–F antisymmetrically"}, {"frequency_cm-1": 591, "symmetry": "A2u (∥ c)", "relative_intensity": 77, "raman_active": false, "kinetic_energy": "F 74%, Nb 26%", "motion": "stretches Nb–F antisymmetrically"}, {"frequency_cm-1": 611, "symmetry": "Eu (⊥ c)", "relative_intensity": 100, "raman_active": false, "kinetic_energy": "F 72%, Nb 28%", "motion": "stretches Nb–F antisymmetrically"}, {"frequency_cm-1": 675, "symmetry": "A1g", "relative_intensity": null, "raman_active": true, "kinetic_energy": "F 100%", "motion": "stretches Nb–F symmetrically"}, {"frequency_cm-1": 676, "symmetry": "B2g", "relative_intensity": null, "raman_active": true, "kinetic_energy": "F 100%", "motion": "stretches Nb–F symmetrically"}, {"frequency_cm-1": 688, "symmetry": "B1u", "relative_intensity": null, "raman_active": false, "kinetic_energy": "F 69%, Nb 31%", "motion": "stretches Nb–F antisymmetrically"}]}, "structure": {"cell": {"a": 5.262, "c": 9.673}, "sites": [["K", "2b", 0, 0, 0.25], ["Nb", "2c", 0.5, 0.5, 0], ["F", "4i", 0.2429, 0.2429, 0], ["F", "8o", 0.3181, 0.3181, 0.362]], "relaxed_in": "r²SCAN", "starting_structure": "a calculated one from the Materials Project"}, "ground_state": {"method": "r²SCAN", "program": "dft", "energy_above_hull_meV_per_atom": 0, "magnetic_order": "none"}, "notes_on_the_results": {"notes": ["The Born charges, as means over directions and each element's atoms, are 1.31 for K, 4.92 for Nb and −1.04 for F. A line's dipole needn't follow from the mean Born charges, since their principal values run from −2.03 to −0.52 for F.", "The lowest vibration at Γ, at 22i cm⁻¹, is too near zero to tell whether the crystal would distort.", "The remaining notes are on the crystal's structure and ground state.", "The crystal's relaxation began in space group P-4c2 with 16 atoms in the primitive cell, and ended within 0.03 Å of the higher symmetry of space group P4_2/mcm."]}, "run_times": {"this_property": ["r²SCAN DFPT Γ-point phonons, permittivity and Born charges with their ground state (16 atoms, 36 k-points, further k-points of its own for the field's response): 19 s on 16 vCPUs (AMD EPYC)."]}}